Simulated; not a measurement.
{"formula": "MnFeGe", "space_group": "P-3m1", "property": "dilute substitutional solute", "of": {"solute": "Ta"}, "method": {"name": "r²SCAN supercell, relaxed in a fixed cell and corrected for its strain", "program": "dft", "known_error": "In pure non-magnetic metals, plain r²SCAN missed 22 measured heats of solution by 0.13 eV on average and up to 0.5, 32 changes of volume by 0.6 Å³ and up to 3.8, with transition metals' the worst, and 18 bindings with a vacancy by 0.07 eV and up to 0.2, and all three heats at saturation were 0.3 to 0.7 eV too high; no compound was checked; no magnet was checked in this functional."}, "notes": ["One atom of Ta took the place of one of Mn or Fe or Ge in a ferrimagnetic supercell of 72 atoms that repeats every 9.8 Å, and the atoms were relaxed in the fixed cell. Each of four unlike sites was calculated.", "An element's sites are numbered in the order in which the structure lists them.", "The remaining notes are on the crystal's structure and ground state.", "r²SCAN puts the magnetic metals Cr, Fe and Co too low in energy beside many of their compounds, so one that has been made can seem unstable, most of all where that element is among its competing phases.", "r²SCAN can give a metal moments that are too large, or that the real one lacks, and can choose the wrong order.", "r²SCAN's large moments on Mn made several metals' volumes over 5% too large in our tests."], "caution": "The crystal's structure or ground state is in some doubt; see the notes after the results.", "structure": {"cell": {"a": 4.132, "c": 5.325}, "sites": [["Mn", "1a", 0, 0, 0], ["Mn", "1b", 0, 0, 0.5], ["Fe", "2d", "1/3", "2/3", 0.2014], ["Ge", "2d", "1/3", "2/3", 0.7387]], "relaxed_in": "r²SCAN", "starting_structure": "a calculated one from the Open Quantum Materials Database"}, "values": {"replaces": "Mn", "site": ["Mn", "1a", 0, 0, 0], "heat_of_solution_from_its_element_eV": -0.33, "chemical_potential_of_the_replaced_atom_for_that_heat_from_its_element_eV": -0.34, "heat_of_solution_at_saturation_eV": 0.4, "change_of_volume_Å3_per_solute_atom": 6.4}, "ground_state": {"method": "r²SCAN", "program": "dft", "energy_above_hull_meV_per_atom": 97, "magnetic_order": "ferrimagnetic"}, "notes_on_the_results": {"notes": ["Its heat of solution on Mn1 is −0.33 eV, counted from bcc Ta (space group Im-3m), so dissolving it gives off heat. By these energies the host lies above a mixture of other phases, and so can't grow in equilibrium. The conditions that those would set stand in for its growth, and of them the one that favours the solute most is taken, with a chemical potential, counted from the element at 0 K, of −0.34 eV for Mn, in equilibrium with elemental Ge, solid Fe₃Ge from the Materials Project and solid Mn₄FeGe₃ from the Materials Project. The heat would be −0.22 eV on Mn2, 0.23 eV on Fe and 0.34 eV on Ge, in the growth that favours each. So those differences needn't be site preferences. The Ta prefers the site of Mn1 to that of Fe by 0.56 eV where the host is grown poorest in Mn or Fe, and the site of Mn1 to that of Fe by 0.50 eV where it is poorest in Ge. At saturation the heat on Mn1 is 0.40 eV, with chemical potentials, counted from the elements at 0 K, of −0.62 eV for Ta and −0.23 eV for Mn, in equilibrium with solid Fe₃Ge from the Materials Project, solid Mn₄FeGe₃ from the Materials Project and solid TaFeGe from the Materials Project. The higher the heat at saturation, the less dissolves. The host lies 86 meV per atom above its competing phases of other formulas, and is taken as level with them for the chemical potentials, which is a convention: setting them by the host and some of those phases could move a heat by many times that much.", "With the Ta on Mn1, relaxing moves the nearest atoms: 6 Fe by 0.04 Å outwards; 2 Mn by 0.02 Å outwards; 6 Ge by 0.02 Å outwards. The Ta stays on the site, and as nearest neighbours has 6 Fe at 2.66 Å, 2 Mn at 2.68 Å and 6 Ge at 2.79 Å. By the cell's stress and the host's bulk modulus, each atom of Ta would swell the crystal by 6.4 Å³, or 49% of a mean atom's volume. The Ta has next to no moment. It changes the crystal's net moment by −2.62 μB.", "On Mn2 the Ta would change the volume by +3.9 Å³, has a moment of 0.27 μB against the host's, and has 6 Ge at 2.73 Å, 2 Mn at 2.77 Å and 6 Fe at 2.92 Å. On Fe it would change the volume by +10.1 Å³, has next to no moment, and has 5 Ge at 2.58 to 2.74 Å and 6 Mn at 2.73 to 2.87 Å. On Ge it would change the volume by +0.3 Å³, has next to no moment, and has 5 Fe at 2.52 to 2.61 Å and 6 Mn at 2.72 to 2.98 Å.", "No site between the atoms was calculated. Each cell was relaxed again after the Ta had been pushed 0.3 Å off its place, so that no symmetry could hold it. That gained no more than 0.02 eV. A lower form may still have been missed. Zero-point motion and the entropy of vibrations are left out.", "The remaining notes are on the crystal's structure and ground state.", "The crystal's relaxation began in space group P6_3/mmc with 6 atoms in the primitive cell, and didn't keep that symmetry.", "The crystal lies 97 meV per atom above another structure of this formula, one built by analogy with a form of MnNiGe, in space group Pnma.", "Against the structure on which the magnetic orders were first compared, the lowest one's relaxation strains the crystal by up to 1.3% and shifts atoms by up to 0.26 Å."]}, "run_times": {"this_property": ["Choice of a supercell: 3 s on 16 vCPUs (AMD EPYC).", "r²SCAN single point (6 atoms, 1,920 k-points, spin-polarised): 42 s on 16 vCPUs (AMD EPYC).", "r²SCAN single point, 14 runs (spin-polarised): from 36 s (6 atoms, 1,920 k-points) to 6.2 min (72 atoms, 160 k-points) on 16 vCPUs (AMD EPYC), summing to 29 min.", "r²SCAN relaxation in a fixed cell, 12 runs (72 atoms, 3×3×3 k-mesh, spin-polarised): from 70 s (4 steps) to 7.5 min (6 steps) on 16 vCPUs (AMD EPYC), summing to 46 min.", "Together these used 20 vCPU-hours.", "Its runs, timed or not, include those on the perfect crystal, but not any shared ones behind its elements' energies and its competing phases."]}}